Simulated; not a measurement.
{"series": "on several surfaces: first W(NtBu)₂(NMe₂)₂ binds at X–H and loses NMe₂ as HNMe₂; and in this step the grafted group loses NMe₂ as HNMe₂ to another X–H", "what_changes": "the surface", "about": "These values are gathered from the members' own records, and the series may have further members that aren't given here. A pair of members is compared in the methods that have both. The methods disagree on it if two put it in opposite orders, each by more than any stated margin, and it's otherwise too close to tell if one is within that margin. Signs are counted likewise. A percentage is null where the mean size is within the margin. Agreement between methods doesn't show that they're right.", "quantities": [{"quantity": "the barrier from the lowest earlier minimum on the surface to the saddle, in eV", "methods_and_checks": ["Plane-wave PAW DFT on slabs in the DFT code, with no zero-point terms. A learned potential proposed the structures, r²SCAN+rVV10 converged them, and any other method is a single point on those. This sort of step missed our check against measurements. Against 4 measured apparent activation energies, of silanes with silica's OH and of water with Al–CH₃, with zero-point terms added, r²SCAN+rVV10 was off by 0.27 eV on average (31% of their mean size), and too low in 2. On the same structures the error was 0.26 eV (30%) in HSE06-D3(BJ), 0.28 eV (33%) in rev-vdW-DF2, 0.48 eV (56%) in RPBE. Of 5 differences over 0.3 eV between those cases, r²SCAN+rVV10 had the right sign in 3, and was off by 0.45 eV (55%) on average. One reference was measured in supercritical CO₂, and one is our slope through two measured rates. No barrier of a metal precursor, or on a nitride, was checked. As a rough test of energies, one molecule's ligand exchanges in r²SCAN+rVV10 released this share of a whole cycle's measured heat, which includes the film's condensation: 72% for Al₂O₃. RPBE has no dispersion term, so can put a state that dispersion binds, as it does a large adsorbed molecule, far too high. The methods' agreement is therefore also counted without it."], "members": [{"member": "amorphous InGaZnO₄ with 6.9 OH per nm²", "note": "Its own record lists a doubt. It lies at whichever site of one amorphous patch its own search chose, so a difference from another member can be that of their sites.", "r²SCAN+rVV10": 1.01, "HSE06-D3(BJ)": 1.12, "rev-vdW-DF2": 0.95, "RPBE": 1.03, "ωB97M-V": 1.16}, {"member": "amorphous SiO₂ with 4.1 OH per nm²", "note": "Its own record lists a doubt. Its step draws two distant sites together, and its energies may be far lower at a closer pair. Its first exchange was kept to paired silanols, and so may be at another site than that exchange's own record has. It lies at whichever site of one amorphous patch its own search chose, so a difference from another member can be that of their sites.", "r²SCAN+rVV10": 0.7, "HSE06-D3(BJ)": 0.7, "rev-vdW-DF2": 0.61, "RPBE": 0.67, "ωB97M-V": 0.72}], "agreement": {"margin": 0.03, "all methods but RPBE": {"on_each_member's_sign": {"agree": 2, "disagree": 0}, "on_each_pair's_order": {"agree": 1, "disagree": 0}}, "all methods": {"on_each_member's_sign": {"agree": 2, "disagree": 0}, "on_each_pair's_order": {"agree": 1, "disagree": 0}}, "HSE06-D3(BJ) against r²SCAN+rVV10": {"on_each_member's_sign": {"agree": 2, "disagree": 0}, "on_each_pair's_order": {"agree": 1, "disagree": 0}, "mean_difference": 0.055, "mean_absolute_difference_as_percent_of_the_mean_size": 6.4, "mean_absolute_difference_in_changes_between_members_as_percent_of_their_mean_size": 35.5}, "rev-vdW-DF2 against r²SCAN+rVV10": {"on_each_member's_sign": {"agree": 2, "disagree": 0}, "on_each_pair's_order": {"agree": 1, "disagree": 0}, "mean_difference": -0.075, "mean_absolute_difference_as_percent_of_the_mean_size": 8.8, "mean_absolute_difference_in_changes_between_members_as_percent_of_their_mean_size": 9.7}, "ωB97M-V against r²SCAN+rVV10": {"on_each_member's_sign": {"agree": 2, "disagree": 0}, "on_each_pair's_order": {"agree": 1, "disagree": 0}, "mean_difference": 0.085, "mean_absolute_difference_as_percent_of_the_mean_size": 9.9, "mean_absolute_difference_in_changes_between_members_as_percent_of_their_mean_size": 41.9}, "RPBE against r²SCAN+rVV10": {"on_each_member's_sign": {"agree": 2, "disagree": 0}, "on_each_pair's_order": {"agree": 1, "disagree": 0}, "mean_difference": -0.005, "mean_absolute_difference_as_percent_of_the_mean_size": 2.9, "mean_absolute_difference_in_changes_between_members_as_percent_of_their_mean_size": 16.1}}}, {"quantity": "the largest rise on the whole way from the reactants to the products, any desorption included, in eV", "methods_and_checks": ["Plane-wave PAW DFT on slabs in the DFT code, with no zero-point terms. A learned potential proposed the structures, r²SCAN+rVV10 converged them, and any other method is a single point on those. This sort of step missed our check against measurements. Against 4 measured apparent activation energies, of silanes with silica's OH and of water with Al–CH₃, with zero-point terms added, r²SCAN+rVV10 was off by 0.27 eV on average (31% of their mean size), and too low in 2. On the same structures the error was 0.26 eV (30%) in HSE06-D3(BJ), 0.28 eV (33%) in rev-vdW-DF2, 0.48 eV (56%) in RPBE. Of 5 differences over 0.3 eV between those cases, r²SCAN+rVV10 had the right sign in 3, and was off by 0.45 eV (55%) on average. One reference was measured in supercritical CO₂, and one is our slope through two measured rates. No barrier of a metal precursor, or on a nitride, was checked. As a rough test of energies, one molecule's ligand exchanges in r²SCAN+rVV10 released this share of a whole cycle's measured heat, which includes the film's condensation: 72% for Al₂O₃. RPBE has no dispersion term, so can put a state that dispersion binds, as it does a large adsorbed molecule, far too high. The methods' agreement is therefore also counted without it."], "members": [{"member": "amorphous InGaZnO₄ with 6.9 OH per nm²", "note": "Its own record lists a doubt. It lies at whichever site of one amorphous patch its own search chose, so a difference from another member can be that of their sites.", "r²SCAN+rVV10": 1.01, "HSE06-D3(BJ)": 1.12, "rev-vdW-DF2": 0.95, "RPBE": 1.03, "ωB97M-V": 1.16}, {"member": "amorphous SiO₂ with 4.1 OH per nm²", "note": "Its own record lists a doubt. Its step draws two distant sites together, and its energies may be far lower at a closer pair. Its first exchange was kept to paired silanols, and so may be at another site than that exchange's own record has. It lies at whichever site of one amorphous patch its own search chose, so a difference from another member can be that of their sites.", "r²SCAN+rVV10": 0.77, "HSE06-D3(BJ)": 0.75, "rev-vdW-DF2": 0.72, "RPBE": 0.67, "ωB97M-V": 0.84}], "agreement": {"margin": 0.03, "all methods but RPBE": {"on_each_member's_sign": {"agree": 2, "disagree": 0}, "on_each_pair's_order": {"agree": 1, "disagree": 0}}, "all methods": {"on_each_member's_sign": {"agree": 2, "disagree": 0}, "on_each_pair's_order": {"agree": 1, "disagree": 0}}, "HSE06-D3(BJ) against r²SCAN+rVV10": {"on_each_member's_sign": {"agree": 2, "disagree": 0}, "on_each_pair's_order": {"agree": 1, "disagree": 0}, "mean_difference": 0.045, "mean_absolute_difference_as_percent_of_the_mean_size": 7.3, "mean_absolute_difference_in_changes_between_members_as_percent_of_their_mean_size": 54.2}, "rev-vdW-DF2 against r²SCAN+rVV10": {"on_each_member's_sign": {"agree": 2, "disagree": 0}, "on_each_pair's_order": {"agree": 1, "disagree": 0}, "mean_difference": -0.055, "mean_absolute_difference_as_percent_of_the_mean_size": 6.2, "mean_absolute_difference_in_changes_between_members_as_percent_of_their_mean_size": 4.2}, "ωB97M-V against r²SCAN+rVV10": {"on_each_member's_sign": {"agree": 2, "disagree": 0}, "on_each_pair's_order": {"agree": 1, "disagree": 0}, "mean_difference": 0.11, "mean_absolute_difference_as_percent_of_the_mean_size": 12.4, "mean_absolute_difference_in_changes_between_members_as_percent_of_their_mean_size": 33.3}, "RPBE against r²SCAN+rVV10": {"on_each_member's_sign": {"agree": 2, "disagree": 0}, "on_each_pair's_order": {"agree": 1, "disagree": 0}, "mean_difference": -0.04, "mean_absolute_difference_as_percent_of_the_mean_size": 6.7, "mean_absolute_difference_in_changes_between_members_as_percent_of_their_mean_size": 50.0}}}, {"quantity": "the reaction energy, in eV", "methods_and_checks": ["Plane-wave PAW DFT on slabs in the DFT code, with no zero-point terms. A learned potential proposed the structures, r²SCAN+rVV10 converged them, and any other method is a single point on those. This sort of step missed our check against measurements. Against 4 measured apparent activation energies, of silanes with silica's OH and of water with Al–CH₃, with zero-point terms added, r²SCAN+rVV10 was off by 0.27 eV on average (31% of their mean size), and too low in 2. On the same structures the error was 0.26 eV (30%) in HSE06-D3(BJ), 0.28 eV (33%) in rev-vdW-DF2, 0.48 eV (56%) in RPBE. Of 5 differences over 0.3 eV between those cases, r²SCAN+rVV10 had the right sign in 3, and was off by 0.45 eV (55%) on average. One reference was measured in supercritical CO₂, and one is our slope through two measured rates. No barrier of a metal precursor, or on a nitride, was checked. As a rough test of energies, one molecule's ligand exchanges in r²SCAN+rVV10 released this share of a whole cycle's measured heat, which includes the film's condensation: 72% for Al₂O₃. RPBE has no dispersion term, so can put a state that dispersion binds, as it does a large adsorbed molecule, far too high. The methods' agreement is therefore also counted without it."], "members": [{"member": "amorphous InGaZnO₄ with 6.9 OH per nm²", "note": "Its own record lists a doubt. It lies at whichever site of one amorphous patch its own search chose, so a difference from another member can be that of their sites.", "r²SCAN+rVV10": 0.32, "HSE06-D3(BJ)": 0.17, "rev-vdW-DF2": 0.2, "RPBE": -0.59, "ωB97M-V": 0.28}, {"member": "amorphous SiO₂ with 4.1 OH per nm²", "note": "Its own record lists a doubt. Its step draws two distant sites together, and its energies may be far lower at a closer pair. Its first exchange was kept to paired silanols, and so may be at another site than that exchange's own record has. It lies at whichever site of one amorphous patch its own search chose, so a difference from another member can be that of their sites.", "r²SCAN+rVV10": 0.76, "HSE06-D3(BJ)": 0.75, "rev-vdW-DF2": 0.72, "RPBE": 0.25, "ωB97M-V": 0.72}], "agreement": {"margin": 0.03, "all methods but RPBE": {"on_each_member's_sign": {"agree": 2, "disagree": 0}, "on_each_pair's_order": {"agree": 1, "disagree": 0}}, "all methods": {"on_each_member's_sign": {"agree": 1, "disagree": 1}, "on_each_pair's_order": {"agree": 1, "disagree": 0}}, "HSE06-D3(BJ) against r²SCAN+rVV10": {"on_each_member's_sign": {"agree": 2, "disagree": 0}, "on_each_pair's_order": {"agree": 1, "disagree": 0}, "mean_difference": -0.08, "mean_absolute_difference_as_percent_of_the_mean_size": 14.8, "mean_absolute_difference_in_changes_between_members_as_percent_of_their_mean_size": 31.8}, "rev-vdW-DF2 against r²SCAN+rVV10": {"on_each_member's_sign": {"agree": 2, "disagree": 0}, "on_each_pair's_order": {"agree": 1, "disagree": 0}, "mean_difference": -0.08, "mean_absolute_difference_as_percent_of_the_mean_size": 14.8, "mean_absolute_difference_in_changes_between_members_as_percent_of_their_mean_size": 18.2}, "ωB97M-V against r²SCAN+rVV10": {"on_each_member's_sign": {"agree": 2, "disagree": 0}, "on_each_pair's_order": {"agree": 1, "disagree": 0}, "mean_difference": -0.04, "mean_absolute_difference_as_percent_of_the_mean_size": 7.4, "mean_absolute_difference_in_changes_between_members_as_percent_of_their_mean_size": 0.0}, "RPBE against r²SCAN+rVV10": {"on_each_member's_sign": {"agree": 1, "disagree": 1}, "on_each_pair's_order": {"agree": 1, "disagree": 0}, "mean_difference": -0.71, "mean_absolute_difference_as_percent_of_the_mean_size": 131.5, "mean_absolute_difference_in_changes_between_members_as_percent_of_their_mean_size": 90.9}}}]}